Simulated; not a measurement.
{"formula": "Mn4GaGeC2", "space_group": "P-6m2", "property": "vacancy", "of": {"defect": "C vacancy", "charge": 0}, "method": {"name": "r²SCAN supercell, relaxed in a fixed cell", "program": "dft", "known_error": "In 25 pure metals the vacancy's energy was 0.3 eV from the measured one on average and up to 1.1 eV off; no alloy or metallic compound was checked, and of magnetic compounds only two oxides, whose O vacancies were 0.3 and 0.9 eV too high."}, "notes": ["It is in a ferrimagnetic supercell of 96 atoms that repeats every 10.2 Å.", "The remaining notes are on the crystal's structure and ground state.", "r²SCAN can give a metal moments that are too large, or that the real one lacks, and can choose the wrong order."], "caution": "Some of these results are doubtful; see the notes after them.", "structure": {"cell": {"a": 2.948, "c": 12.013}, "sites": [["Mn", "2g", 0, 0, 0.342], ["Mn", "2h", "1/3", "2/3", 0.1704], ["Ga", "1a", 0, 0, 0], ["Ge", "1d", "1/3", "2/3", 0.5], ["C", "2i", "2/3", "1/3", 0.2526]], "relaxed_in": "r²SCAN", "starting_structure": "a calculated one from the Open Quantum Materials Database"}, "values": {"formation_energy_with_its_atom_put_in_its_element_eV": 0.36, "the_same_with_no_atom_moved_eV": 0.49, "element_as": "graphite (space group P6_3/mmc)", "change_of_net_moment_muB": 3.5}, "ground_state": {"method": "r²SCAN", "program": "dft", "energy_above_hull_meV_per_atom": 54, "magnetic_order": "ferrimagnetic", "kind_of_order_is_decided_in_this_method": false}, "notes_on_the_results": {"notes": ["A magnetic order or a slight distortion makes its C atoms unlike, and this is the cheapest that was calculated.", "Relaxing moves the nearest atoms: 6 Mn by 0.06 Å outwards on average.", "A learned potential (PET-OMat) gave DFT its first guesses, and found no other low minimum by pushing the atoms around this vacancy. Also relaxed: another C, 0.58 eV higher (its largest move is Mn's 0.06 Å). That comparison is only on the relaxation's coarser k-points.", "The crystal lies above a mixture that has elemental C, so C's chemical potential in it may be above the element's, which would raise the energy by as much.", "The remaining notes are on the crystal's structure and ground state.", "The magnetic order is undecided, since the lowest states are too close to rank with confidence.", "In its magnetic order, a distortion shifts atoms by up to 0.03 Å, which is averaged out in the structure that is given."]}, "run_times": {"this_property": ["The learned potential PET-OMat, relaxations of a supercell with a vacancy (95 atoms, 2 defect positions): 37 s on 16 vCPUs (Intel Xeon).", "r²SCAN relaxation in a fixed cell, 3 runs (3×3×3 k-mesh, spin-polarised): from 1.9 min (95 atoms, 5 steps) to 5.3 min (95 atoms, 7 steps) on 16 vCPUs, summing to 12 min.", "r²SCAN single point, 4 runs (spin-polarised): from 22 s (8 atoms, 1,800 k-points) to 4.8 min (95 atoms, 150 k-points) on 16 vCPUs, summing to 7.8 min.", "r²SCAN single point (8 atoms, 324 k-points, spin-polarised): 25 s on 4 vCPUs (Intel Xeon).", "Together these used 5.5 vCPU-hours.", "Its runs, timed or not, include those on the perfect crystal, but not any shared ones behind its element's energy."]}}